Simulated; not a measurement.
{"formula": "NaTaBr6", "space_group": "R-3", "property": "refractive index and optical absorption", "method": {"name": "r²SCAN+rVV10 by independent particles, moved to HSE06's gap, without excitons, local fields, phonons or spin–orbit coupling", "program": "dft", "known_error": "In our tests on 54 crystals with direct gaps over 1.2 eV, it missed the refractive index measured below the gap by 3% on average, while Abbe numbers were about a quarter too high, and absorption near the edge was often only half the measured."}, "notes": ["The onsets share the error of HSE06's gap. We have no test on such crystals, and in our tests on other compounds of early transition metals HSE06 was usually wider than the measured gap, mostly an edge of absorption, by 0.4 to 1.0 eV.", "The remaining notes are on the crystal's structure and ground state.", "The gap of a halide in r²SCAN+rVV10 is typically 25 to 35% too narrow, by our tests.", "With spin–orbit coupling a gap in r²SCAN+rVV10 is usually too narrow, so it needn't be nearer the real one than the gap without."], "caution": "Some of these results are doubtful; see the notes after them.", "structure": {"cell": {"a": 6.683, "c": 18.479}, "sites": [["Na", "3a", 0, 0, 0], ["Ta", "3b", 0, 0, 0.5], ["Br", "18f", 0.0246, 0.3206, 0.4222]], "relaxed_in": "r²SCAN+rVV10", "starting_structure": "a calculated one from the Alexandria database"}, "values": {"refractive_index_at_long_wavelengths": 2.18, "electronic_permittivity": 4.73, "refractive_index_at_589_nm": 2.38, "refractive_index_at_589_nm_by_polarisation": {"across c": 2.37, "along c": 2.41}, "birefringence_at_long_wavelengths": 0.018, "birefringence_at_589_nm": 0.034, "abbe_number": 5.8, "onset_of_direct_absorption_at_1_per_μm_eV": 2.92, "onset_above_band_gap_eV": 0.04, "onset_of_direct_absorption_at_10_per_μm_eV": 3.05, "direct_absorption_at_589_nm_per_μm": 0, "efficiency_of_an_ideal_solar_cell_0.5_μm_thick_by_direct_absorption_percent": 5.3}, "ground_state": {"method": "r²SCAN+rVV10", "program": "dft", "energy_above_hull_meV_per_atom": 23, "magnetic_order": "none"}, "notes_on_the_results": {"notes": ["Every transition is moved up by 0.66 eV, which makes the least direct gap 2.92 eV, as in HSE06. The band gap in HSE06 is 2.88 eV, and without phonons nothing is absorbed between the two.", "The transition across r²SCAN+rVV10's least direct gap, at Γ, is weak: its Kane energy 2|p|²/m is 0.90 eV, as a mean over polarisations (0.00 across c and 2.7 along c). The first transition at that point whose mean Kane energy is 1 eV or more lies 0.36 eV higher.", "The polarisations' onsets lie close together: their spread, from where one reaches 1 per μm to where all do, is 0.07 eV.", "Up to 10 eV, the mean ε₂, smoothed by 0.1 eV, has peaks of 8.6 at 3.4 eV, 2.9 at 6.2 eV and 5.1 at 8.1 eV.", "Sunlight (AM1.5G) offers 2.5 mA/cm² above the band gap of 2.88 eV, of which a film 500 nm thick on a mirror, with no reflection at its front, absorbs 2.2. With only the radiative loss of a perfect absorber with that gap, a film's efficiency would be 5.3%.", "Spin–orbit coupling, which is left out, narrows the least direct gap by 0.22 eV, and may move the onsets by as much. The Abbe number would be lower, with the edge so near to blue light."]}, "run_times": {"this_property": ["HSE06 single point with band energies (8 atoms, 50 k-points, bands at 4 k-points): 14 s on 16 vCPUs (Intel Xeon).", "r²SCAN+rVV10 single point with independent-particle optics (8 atoms, 81 k-points, 80 bands, k·p interpolation between the k-points): 58 s on 4 vCPUs (Intel Xeon).", "r²SCAN+rVV10 single point with independent-particle optics (8 atoms, 81 k-points, 1 k-point for the optics, 21 empty bands): 24 s on 4 vCPUs (Intel Xeon).", "Together these used 9.2 vCPU-minutes."]}}